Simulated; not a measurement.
{"case": "Mo in place of Ni at the interface of NiSi₂(111) on Si(111), type B", "method": "The results below are calculated by density functional theory, and not measured. Each follows the name of its functional. The learned potential PET-MAD relaxed 92 starting structures. From its lowest and undistorted sites, r²SCAN in our DFT code (PAW, 500 eV, Gaussian smearing of 0.1 eV) relaxed 9 to 0.02 eV/Å on a shifted 3×3 k-mesh, and gave the listed sites' values on 6×6. The slab has a dipole correction. Its two ends are held, at the distance that PET-MAD's relaxation or else the clean cell gave, unless r²SCAN's stress across it was over 0.3 GPa and so reset that. HSE06, also in our DFT code, ran on the whole cell at r²SCAN's structures. Its value is its difference from r²SCAN on 4×4, added to r²SCAN's. Taking that on 3×3 instead moves the energies and shifts that are given by up to 0.06 eV. For 4 of HSE06's sites our DFT code warned that a state with a gap or unpaired electrons might lie lower, which wasn't pursued. Band edges are the bulk crystal's in the same functional, placed in the cell by the potential at its atoms. For the lower density, only each region's lowest site, and any undistorted rival of a distorted one, were relaxed again by r²SCAN in a wider cell, with spin where they had it and values on 3×3. The meshes leave a change of under about 0.03 eV between the densities unresolved. A site has spin only where a moment is given. Nothing has spin–orbit coupling.", "check_against_measurements": "This method failed its check against measurements: r²SCAN missed 14 segregation and partition energies at silicides and germanides by 0.46 eV (root mean square), against 0.28 eV for guessing zero, though nearly all of those rest on one study each and about half weren't at equilibrium. Its shifts at the lowest site missed 22 measured changes in the effective barrier, mostly at unknown densities of dopant, by 0.26 eV, against 0.29 eV for guessing no change, and had the right sign for only 11 of the 15 that were 0.1 eV or more. No measurement tested the segregation energy from the semiconductor's interior, which site is lowest, the barriers themselves, or any value in HSE06 or at the lower density.", "numerical_checks": "In 24 cases at contacts, r²SCAN single points in VASP came within 0.08 eV of our DFT code's for one segregation energy each and any shift, and a finer k-mesh moved those by up to 0.04 eV. A longer search found no lower site for that energy but for a form of Se in Si that only a dense sheet can take. A slab thinner by a fifth moved four dopants' energies at one contact by up to 0.07 eV from the semiconductor's interior and 0.13 eV from the metal's.", "limits": "This is one ordered interface at 0 K, with one dopant atom in each cell. It has no steps, dislocations, vacancies, clusters or second phases, which can dominate a real sample, and nothing tests whether so much of the dopant would dissolve.", "interface": "Calculated figures here are r²SCAN's, unless another method is named. NiSi₂ (fluorite type, space group Fm-3m, with a = 5.39 Å before straining) is laid with its (111) face on Si(111), and its [−1 0 1] direction along the semiconductor's [1 0 −1]. The semiconductor has r²SCAN's own lattice, and the contact is strained to fit it, by +1.1% both along that direction and across it. That leaves it under a mean tension of 2.2 GPa, which a relaxed film lacks. That stress lowers a dopant's energy inside the contact by about 0.07 eV for each 5 Å³ that it adds, and does the opposite for one that shrinks the crystal. The Si ends in a plane of 4 Si. The next plane has 4 Si, and the one over it 4 Ni. The bonds from the semiconductor to the contact, up to 1.2 times the sum of the covalent radii, are 4 Si–Si of 2.36 Å. In type B the silicide is turned by 180° about the normal. Each Ni atom at the interface has seven Si neighbours. The slab has 29 Å of the semiconductor under 14 Å of the contact. The contact's far face is held on the strained crystal's sites, and is bare. Hydrogen closes every bond of the semiconductor's far face. The learned potential PET-MAD searched over where each crystal ends and how the two lie, with single atoms of Ni and Si added or removed, and r²SCAN relaxed 3 of its lowest structures. The lowest with no twin inside the Si was taken. Short anneals with that potential then found no lower arrangement of the same atoms. The search may have missed a lower structure, and kept only abrupt ones, so any mixing or further reaction of the two crystals is left out. The structure wasn't compared with a measured one.", "definitions": "The segregation energy is that of the cell with Mo on the lowest site found at the interface, less that with it on the lowest found in one side's interior, both in place of Ni. It is negative where the dopant prefers the interface, which reaches from about 3.1 Å under the boundary to 3.4 Å over it. The boundary is the height at which Si, below, meets NiSi₂. The energies in sites count from that lowest site at the interface. Every cell is neutral and has one dopant, so in an interior too the dopants form a sheet. Its carriers can pass to the other side, 1 to 2 nm away, so that reference isn't a bulk crystal's at a set Fermi level. The shift is the doped cell's barrier for electrons less the clean cell's, from the electrostatic potential at the deep atoms of each side, so that it includes any band bending in the first 1 to 2 nm. The barrier for holes changes by as much the other way. A barrier lies between the Fermi level and a band edge of bulk Si, and is negative where the Fermi level is in that band. Mo was also tried in place of Si or as an interstitial, with DFT only where the potential put that near the lowest. Sites that replace different atoms are compared at the chemical potentials that the crystals Si and NiSi₂ set.", "warnings": ["Some of these results are doubtful; see the notes after them."], "dopant_density_in_1e14_per_cm2": 1.95, "segregation_energy_eV": {"from the interior of NiSi₂": {"r2SCAN": 0.54, "HSE06": 0.87}}, "electron_barrier_shift_eV": {"r2SCAN": -0.49, "HSE06": -0.59}, "lowest_site_at_the_interface": {"relaxed_in": "r2SCAN", "place": "the second atomic layer of NiSi₂", "sort": "in place of Ni", "height_over_the_boundary_A": 1.0, "neighbours": "8 Si at 2.44 to 2.97 Å", "replaces_atom": 80, "moved_off_that_site_A": 1.0}, "barriers_eV": {"r2SCAN": {"clean": {"for electrons": 0.69, "for holes": 0.09}, "doped": {"for electrons": 0.2, "for holes": 0.58}}, "HSE06": {"clean": {"for electrons": 0.87, "for holes": 0.28}, "doped": {"for electrons": 0.28, "for holes": 0.87}}}, "at_a_lower_density_in_r2SCAN": {"dopant_density_in_1e14_per_cm2": 0.49, "segregation_energy_eV": {"from the interior of NiSi₂": 0.73}, "electron_barrier_shift_eV": -0.14, "neighbours_at_the_interface": "8 Si at 2.46 to 2.97 Å"}, "over_all_sorts_of_site_in_r2SCAN": {"lowest_sort": {"at the interface": "in place of Si", "inside Si": "as an interstitial", "inside NiSi₂": "as an interstitial"}, "segregation_energy_eV": {"from the interior of Si": -1.85, "from the interior of NiSi₂": 0.23}, "electron_barrier_shift_eV": -0.04}, "sites": [{"relaxed_in": "r2SCAN", "place": "the interior of Si", "sort": "as an interstitial", "height_over_the_boundary_A": -13.0, "neighbours": "10 Si at 2.42 to 2.76 Å", "counts_as_the_interface": false, "energy_eV": {"r2SCAN": 1.01}, "raises_the_upper_ends_levels_against_the_lowers_by_eV": {"r2SCAN": 0.31}}, {"relaxed_in": "r2SCAN", "place": "the second atomic layer of NiSi₂", "sort": "in place of Ni", "height_over_the_boundary_A": 1.0, "neighbours": "8 Si at 2.44 to 2.97 Å", "replaces_atom": 80, "moved_off_that_site_A": 1.0, "counts_as_the_interface": true, "energy_eV": {"r2SCAN": 0.0, "HSE06": 0.0}, "electron_barrier_shift_eV": {"r2SCAN": -0.49, "HSE06": -0.59}}, {"relaxed_in": "r2SCAN", "place": "the second atomic layer of NiSi₂", "sort": "in place of Ni", "height_over_the_boundary_A": 1.7, "neighbours": "7 Si at 2.47 to 2.52 Å", "replaces_atom": 80, "counts_as_the_interface": true, "energy_eV": {"r2SCAN": 0.03, "HSE06": -0.01}, "electron_barrier_shift_eV": {"r2SCAN": -0.18, "HSE06": -0.22}}, {"relaxed_in": "r2SCAN", "place": "the third atomic layer of NiSi₂", "sort": "in place of Si", "height_over_the_boundary_A": 2.6, "neighbours": "4 Ni at 2.35 to 2.51 Å and 6 Si at 2.63 to 2.74 Å", "replaces_atom": 82, "counts_as_the_interface": true, "energy_eV": {"r2SCAN": -0.84, "HSE06": -0.85}, "electron_barrier_shift_eV": {"r2SCAN": -0.04, "HSE06": -0.07}}, {"relaxed_in": "r2SCAN", "place": "the interface", "sort": "as an interstitial", "height_over_the_boundary_A": 3.5, "neighbours": "8 Si at 2.42 to 2.60 Å and 6 Ni at 2.74 to 2.77 Å", "counts_as_the_interface": true, "energy_eV": {"r2SCAN": -0.83}, "electron_barrier_shift_eV": {"r2SCAN": -0.13}}, {"relaxed_in": "r2SCAN", "place": "the interior of NiSi₂", "sort": "as an interstitial", "height_over_the_boundary_A": 6.6, "neighbours": "8 Si at 2.46 to 2.51 Å and 6 Ni at 2.77 Å", "counts_as_the_interface": false, "energy_eV": {"r2SCAN": -1.07}}, {"relaxed_in": "r2SCAN", "place": "the interior of NiSi₂", "sort": "in place of Ni", "height_over_the_boundary_A": 8.0, "neighbours": "8 Si at 2.43 to 2.46 Å", "replaces_atom": 107, "counts_as_the_interface": false, "energy_eV": {"r2SCAN": -0.54, "HSE06": -0.87}}], "change_in_an_electrons_potential_energy": {"about": "In r²SCAN, with the dopant on that lowest site: the median over the other atoms in slices of 4 Å, against the deep atoms of Si.", "height_over_the_boundary_A": [-30, -27, -22, -17, -14, -10, -6, -2, 2, 6, 10, 14], "eV": [0.0, 0.0, 0.0, 0.0, 0.0, -0.01, -0.02, -0.06, 0.4, 0.45, 0.5, 0.49]}, "structures": {"about": "Cartesian positions in Å, both relaxed in r²SCAN. The doped one has the lowest site at the interface, and began from PET-MAD's relaxed structure. Atoms count from 1.", "cell": [[7.6993, 0.0, 0.0], [-3.8496, 6.6678, 0.0], [0.0, 0.0, 59.7085]], "boundary_z": 38.21, "held_atoms": [1, 2, 8, 9, 15, 16, 22, 23, 29, 30, 31, 32, 111, 113, 114, 121, 123, 124, 131, 133, 134, 141, 143, 144], "clean": ["Si 3.845 2.228 7.995", "Si 5.770 3.340 8.754", "Si -1.931 3.341 11.108", "Si -0.007 4.453 11.895", "Si -0.009 4.453 14.251", "Si 1.916 5.565 15.037", "Si 1.914 5.565 17.394", "Si 1.922 5.563 7.995", "Si -0.003 0.006 8.755", "Si 7.693 0.007 11.109", "Si 1.918 1.119 11.895", "Si 1.916 1.119 14.252", "Si 3.841 2.231 15.037", "Si 3.839 2.231 17.394", "Si -0.003 2.229 7.996", "Si 1.921 3.341 8.756", "Si 1.919 3.341 11.110", "Si 3.843 4.453 11.896", "Si 3.841 4.453 14.252", "Si -1.934 5.565 15.037", "Si -1.935 5.565 17.394", "Si -1.929 5.562 7.995", "Si 3.846 0.006 8.754", "Si 3.843 0.007 11.109", "Si 5.767 1.119 11.895", "Si 5.766 1.119 14.251", "Si -0.009 2.231 15.037", "Si -0.011 2.231 17.394", "H 3.842 2.230 6.500", "H 1.920 5.561 6.500", "H 0.000 2.229 6.501", "H -1.929 5.562 6.500", "Si 7.688 0.009 18.180", "Si 7.686 0.010 20.537", "Si 1.911 1.121 21.322", "Si 1.910 1.122 23.679", "Si 3.834 2.234 24.465", "Si 3.832 2.234 26.822", "Si 5.756 3.346 27.607", "Si 5.755 3.346 29.964", "Si -0.020 4.458 30.750", "Si -0.023 4.459 33.107", "Si 1.902 5.571 33.892", "Si 5.763 3.343 18.180", "Si -1.938 3.343 20.537", "Si -0.013 4.455 21.322", "Si -0.015 4.456 23.679", "Si 1.909 5.567 24.465", "Si 1.907 5.568 26.822", "Si 7.681 0.012 27.607", "Si 7.680 0.012 29.964", "Si 1.905 1.124 30.750", "Si 1.902 1.125 33.107", "Si 3.826 2.237 33.892", "Si 3.839 0.009 18.180", "Si 3.837 0.010 20.537", "Si 5.761 1.121 21.322", "Si 5.759 1.122 23.679", "Si -0.016 2.233 24.465", "Si -0.018 2.234 26.822", "Si 1.907 3.346 27.607", "Si 1.905 3.346 29.964", "Si 3.829 4.458 30.750", "Si 3.827 4.459 33.107", "Si -1.948 5.571 33.892", "Si 1.914 3.343 18.180", "Si 1.912 3.344 20.536", "Si 3.836 4.455 21.322", "Si 3.834 4.456 23.679", "Si -1.941 5.567 24.465", "Si -1.943 5.568 26.822", "Si 3.831 0.012 27.607", "Si 3.830 0.012 29.964", "Si 5.754 1.124 30.750", "Si 5.752 1.125 33.107", "Si -0.023 2.237 33.892", "Si 1.907 5.567 36.251", "Si 7.682 0.010 37.032", "Si 7.652 0.027 39.392", "Ni 1.877 5.584 40.234", "Si 1.863 5.592 42.462", "Si 1.875 1.140 40.777", "Ni -0.063 4.481 43.215", "Si 3.831 2.233 36.251", "Si 5.757 3.344 37.032", "Si 5.728 3.361 39.393", "Ni 3.802 2.250 40.234", "Si 3.788 2.258 42.462", "Si -0.050 4.474 40.777", "Ni 1.862 1.147 43.215", "Si -1.943 5.567 36.251", "Si 3.832 0.010 37.032", "Si 3.803 0.027 39.393", "Ni -1.973 5.584 40.235", "Si -1.987 5.591 42.462", "Si 5.725 1.140 40.777", "Ni 3.787 4.481 43.215", "Si -0.018 2.233 36.251", "Si 1.907 3.344 37.032", "Si 1.878 3.361 39.392", "Ni -0.048 2.250 40.234", "Si -0.062 2.258 42.462", "Si 3.800 4.474 40.777", "Ni 5.712 1.147 43.215", "Si 5.732 1.135 45.525", "Si 1.866 3.367 43.935", "Ni 3.811 0.021 46.274", "Si 3.834 0.008 48.603", "Si -0.035 2.242 47.041", "Ni -1.935 5.562 49.360", "Si -1.929 5.558 51.691", "Si 5.766 1.115 50.157", "Ni 3.845 4.446 52.450", "Si 3.846 0.001 53.209", "Si 3.808 4.469 45.525", "Si 3.790 0.034 43.935", "Ni 1.886 3.355 46.274", "Si 1.909 3.342 48.603", "Si -1.960 5.576 47.041", "Ni -0.011 2.228 49.360", "Si -0.004 2.224 51.691", "Si 3.842 4.449 50.157", "Ni 5.770 1.112 52.450", "Si 1.921 3.335 53.209", "Si 1.883 1.135 45.525", "Si 5.715 3.368 43.935", "Ni 7.661 0.022 46.274", "Si 7.684 0.008 48.603", "Si 3.814 2.242 47.041", "Ni 1.914 5.561 49.360", "Si 1.920 5.558 51.691", "Si 1.917 1.115 50.157", "Ni -0.004 4.446 52.450", "Si 7.695 0.001 53.209", "Si -0.042 4.468 45.525", "Si 7.640 0.033 43.935", "Ni 5.736 3.355 46.274", "Si 5.759 3.342 48.603", "Si 1.890 5.576 47.041", "Ni 3.839 2.228 49.360", "Si 3.845 2.224 51.691", "Si -0.008 4.449 50.157", "Ni 1.921 1.112 52.450", "Si 5.771 3.335 53.209"], "doped": ["Si 3.845 2.228 8.098", "Si 5.770 3.340 8.857", "Si -1.934 3.343 11.213", "Si -0.011 4.455 11.999", "Si -0.015 4.457 14.356", "Si 1.909 5.569 15.141", "Si 1.904 5.571 17.499", "Si 1.922 5.563 8.099", "Si -0.003 0.006 8.858", "Si 7.690 0.009 11.213", "Si 1.914 1.121 11.999", "Si 1.910 1.123 14.356", "Si 3.834 2.235 15.141", "Si 3.829 2.238 17.498", "Si -0.003 2.229 8.099", "Si 1.921 3.341 8.860", "Si 1.915 3.343 11.215", "Si 3.839 4.455 11.999", "Si 3.835 4.457 14.356", "Si -1.941 5.569 15.141", "Si -1.946 5.571 17.499", "Si -1.929 5.562 8.098", "Si 3.846 0.006 8.858", "Si 3.840 0.009 11.213", "Si 5.764 1.121 11.999", "Si 5.760 1.123 14.356", "Si -0.016 2.235 15.141", "Si -0.021 2.238 17.498", "H 3.842 2.230 6.603", "H 1.920 5.561 6.604", "H 0.000 2.229 6.605", "H -1.929 5.562 6.603", "Si 7.677 0.016 18.283", "Si 7.673 0.018 20.641", "Si 1.897 1.130 21.426", "Si 1.892 1.133 23.784", "Si 3.816 2.245 24.568", "Si 3.811 2.247 26.925", "Si 5.734 3.359 27.712", "Si 5.730 3.361 30.071", "Si -0.043 4.475 30.850", "Si -0.053 4.474 33.208", "Si 1.875 5.588 33.981", "Si 5.753 3.349 18.283", "Si -1.951 3.352 20.641", "Si -0.028 4.464 21.425", "Si -0.033 4.466 23.782", "Si 1.891 5.578 24.567", "Si 1.886 5.581 26.923", "Si 7.659 0.025 27.708", "Si 7.656 0.028 30.064", "Si 1.880 1.139 30.849", "Si 1.875 1.142 33.205", "Si 3.797 2.254 33.991", "Si 3.828 0.016 18.284", "Si 3.823 0.018 20.641", "Si 5.747 1.130 21.425", "Si 5.742 1.133 23.783", "Si -0.034 2.245 24.568", "Si -0.039 2.247 26.925", "Si 1.885 3.359 27.708", "Si 1.880 3.361 30.064", "Si 3.802 4.475 30.849", "Si 3.803 4.474 33.207", "Si -1.976 5.589 33.991", "Si 1.903 3.349 18.283", "Si 1.898 3.352 20.641", "Si 3.822 4.464 21.425", "Si 3.817 4.466 23.783", "Si -1.959 5.578 24.568", "Si -1.964 5.580 26.925", "Si 3.810 0.025 27.708", "Si 3.805 0.027 30.064", "Si 5.729 1.136 30.850", "Si 5.724 1.146 33.207", "Si -0.050 2.253 33.989", "Si 1.870 5.589 36.352", "Si 7.652 0.040 37.134", "Si 7.814 0.149 39.475", "Mo 1.854 5.596 39.318", "Si 1.859 5.594 42.145", "Si 1.851 1.153 40.995", "Ni -0.015 4.512 43.152", "Si 3.812 2.266 36.347", "Si 5.718 3.367 37.160", "Si 5.702 3.375 39.514", "Ni 3.758 2.253 40.321", "Si 3.775 2.255 42.534", "Si -0.034 4.513 40.735", "Ni 1.857 1.149 43.312", "Si -1.981 5.568 36.347", "Si 3.784 0.038 37.133", "Si 3.593 0.147 39.470", "Ni -1.997 5.619 40.321", "Si -1.991 5.603 42.534", "Si 5.698 1.105 40.735", "Ni 3.730 4.513 43.154", "Si -0.074 2.266 36.344", "Si 1.866 3.356 37.134", "Si 1.853 3.159 39.475", "Ni -0.057 2.254 40.322", "Si -0.057 2.255 42.537", "Si 3.735 4.510 40.741", "Ni 5.708 1.090 43.152", "Si 5.731 1.109 45.497", "Si 1.859 3.386 43.970", "Ni 3.818 0.017 46.296", "Si 3.841 0.004 48.615", "Si -0.043 2.247 47.037", "Ni -1.934 5.553 49.356", "Si -1.929 5.558 51.691", "Si 5.767 1.116 50.162", "Ni 3.845 4.446 52.450", "Si 3.846 0.001 53.209", "Si 3.782 4.484 45.496", "Si 3.797 0.029 43.967", "Ni 1.885 3.360 46.298", "Si 1.913 3.343 48.614", "Si -1.960 5.570 47.035", "Ni -0.016 2.231 49.357", "Si -0.004 2.224 51.691", "Si 3.844 4.447 50.163", "Ni 5.770 1.112 52.450", "Si 1.921 3.335 53.209", "Si 1.884 1.134 45.586", "Si 5.709 3.371 43.880", "Ni 7.657 0.020 46.298", "Si 7.685 0.004 48.614", "Si 3.819 2.245 47.035", "Ni 1.917 5.560 49.375", "Si 1.920 5.558 51.691", "Si 1.917 1.115 50.150", "Ni -0.004 4.446 52.450", "Si 7.695 0.001 53.209", "Si -0.020 4.483 45.497", "Si 7.620 0.030 43.970", "Ni 5.735 3.356 46.195", "Si 5.762 3.340 48.568", "Si 1.889 5.577 47.063", "Ni 3.847 2.231 49.356", "Si 3.845 2.224 51.691", "Si -0.009 4.448 50.162", "Ni 1.921 1.112 52.450", "Si 5.771 3.335 53.209"]}, "notes_on_the_results": {"warnings": ["At the interface r²SCAN puts Mo 0.84 eV lower in place of Si, so the main values aren't those of its lowest site.", "In r²SCAN a site in the second atomic layer of NiSi₂ is only 0.03 eV over the interface's lowest and gives a shift of −0.18 eV, so the shift hangs on which is taken.", "Inside NiSi₂, r²SCAN puts Mo 0.53 eV lower as an interstitial, so the main value from there isn't counted from its lowest site.", "In r²SCAN Mo lies lower inside NiSi₂ than on any site that was found at the interface.", "In r²SCAN the segregation energy from NiSi₂ changes by +0.19 eV at the lower density, so the main value isn't a lone dopant's."]}, "run_times": ["r²SCAN relaxation in our DFT code, 13 runs (144 to 145 atoms): 109 to 258 s each on 16 vCPUs (AMD EPYC).", "search of the dopant's sites with the learned potential PET-MAD (144 atoms): 329 s on 16 vCPUs (AMD EPYC).", "r²SCAN single point in our DFT code, 21 runs (2 to 145 atoms): 3 to 367 s each on 16 vCPUs (AMD EPYC).", "HSE06 single point in our DFT code, 10 runs (144 atoms): 213 to 466 s each on 32 vCPUs (AMD EPYC).", "HSE06 single point in our DFT code (2 atoms): 7 s on 16 vCPUs (AMD EPYC).", "HSE06 single point in our DFT code (3 atoms): 29 s on 16 vCPUs (AMD EPYC).", "r²SCAN relaxation in our DFT code, 4 runs (576 atoms): 674 to 1,145 s each on 60 vCPUs (Intel Xeon).", "r²SCAN single point in our DFT code, 4 runs (576 atoms): 798 to 884 s each on 60 vCPUs (Intel Xeon).", "r²SCAN band edges of a bulk crystal in our DFT code, 2 runs (2 atoms): 5 s each on 16 vCPUs (AMD EPYC).", "HSE06 band edges of a bulk crystal in our DFT code (2 atoms): 7 s on 16 vCPUs (AMD EPYC)."]}